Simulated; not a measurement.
{"formula": "FeSn", "space_group": "Pmma", "property": "Bader charges", "method": {"name": "r²SCAN, with Bader's analysis of the density", "program": "our DFT code", "known_error": "In our tests on over 100 crystals, our DFT code's and VASP's mean charges of an element differed by 0.01 e in the median, and by about 0.3 e at most, in perchlorates, where our DFT code's match a calculation with all the electrons."}, "notes": ["Sites are numbered by element in the order of the structure's list, and are given only where an element's atoms differ by 0.05 e or more.", "A Bader charge is not an oxidation state: in a salt it's usually smaller, and in an alloy it also counts how the atoms share the space.", "Our own script averages the atoms' charges, and gives any maximum of the density on a bond between two like atoms of a non-metal or metalloid to those atoms.", "Electrons between the atoms, as in an electride, count as an atom's unless the density has a maximum there.", "The values leave out spin–orbit coupling.", "The remaining notes are on the crystal's structure and ground state.", "r²SCAN puts the magnetic metals Cr, Fe and Co too low in energy beside many of their compounds, so one that has been made can seem unstable, most of all where that element is among its competing phases. r²SCAN puts grey tin, the reference for Sn, about 0.1 eV per atom too far below white tin, the metal (against the real difference in Mehl et al., arXiv:2010.07168). So a metal's formation energy can be about 0.1 eV too high for each Sn atom, as our fit to measured intermetallics also finds, with a wide scatter. That changes its energy above the hull only where elemental Sn is a competing phase.", "r²SCAN can give a metal moments that are too large, or that the real one lacks, and can choose the wrong order."], "caution": "The crystal's structure or ground state is in some doubt; see the notes after the results.", "structure": {"cell": {"a": 5.072, "b": 3.997, "c": 7.292}, "sites": [["Fe", "2a", 0, 0, 0], ["Fe", "2f", 0.25, 0.5, 0.1214], ["Sn", "2e", 0.25, 0, 0.3705], ["Sn", "2f", 0.25, 0.5, 0.7607]], "relaxed_in": "r²SCAN", "starting_structure": "a calculated one from the Open Quantum Materials Database"}, "values": {"mean_charges_e": {"Fe": -0.05, "Sn": 0.05}, "charges_of_unlike_sites_e": {"Fe1": 0.05, "Fe2": -0.16, "Sn1": 0.08, "Sn2": 0.02}, "mean_basin_volumes_Å3": {"Fe": 13.1, "Sn": 23.9}}, "ground_state": {"method": "r²SCAN", "program": "our DFT code", "energy_above_hull_meV_per_atom": 151, "magnetic_order": "ferromagnetic"}, "repeats": [{"of": "Bader's analysis", "report": ["The program critic2 divided VASP's r²SCAN density of our DFT code's structure among the atoms by Bader's method.", "Bader charges, in e, as each element's mean: Fe −0.06 and Sn +0.06.", "Where an element's atoms differ, their charges by site are: Fe1 +0.04, Fe2 −0.16, Sn1 +0.09 and Sn2 +0.03."]}], "notes_on_the_results": {"notes": ["The remaining notes are on the crystal's structure and ground state.", "Another structure of this formula, a measured one (COD 1523159) in space group P6/mmm, lies 83 meV per atom below the crystal."]}, "run_times": {"this_property": ["Our DFT code, r²SCAN single point with Bader charges (8 atoms, 640 k-points, spin-polarised): 45 s on 16 vCPUs (AMD EPYC)."]}}